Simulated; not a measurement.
{"formula": "Ba2LaBiO6", "space_group": "C2/m", "property": "point defect", "of": {"defect": "N on O's site", "site": ["O", "8j", 0.043, 0.2613, 0.3099]}, "method": {"name": "r²SCAN supercell at one k-point, searched from several starting structures in PBEsol, relaxed in VASP, given its energies by single points in our DFT code, corrected for its size, and set against HSE06's band edges", "program": "VASP 6.6.1 for the supercells' structures, with our DFT code for their energies, our DFT code for the band edges and the permittivity, and pydefect 0.10.1 for the correction", "known_error": "Twenty-four acceptors' levels were 0.26 eV from measured ones on average, and mostly too deep; formation energies were 0.5 eV off for Schottky and Frenkel pairs, nearly all in halides, and a like calculation of neutral oxygen vacancies was 0.8 eV off. All those tests but the oxygen vacancies' had VASP's energies for the supercells, and not our DFT code's. The cells weren't relaxed again in our DFT code, which would usually change the energies only slightly. A capture's relaxation and emission peak are more sensitive to that."}, "notes": ["N₂ and O₂ are taken as no richer than at 1000 K and 1 bar, and all else is at 0 K.", "The remaining notes are on the crystal's structure and ground state.", "The gap in r²SCAN is typically 20 to 30% too narrow, by our tests."], "caution": "Some of these results are doubtful; see the notes after them.", "values": {"host_band_gap_eV": 3.5, "stable_charges": null, "transition_levels": [{"charges": "+3/+2", "above_valence_band_eV": null, "below_conduction_band_eV": null}, {"charges": "+2/+1", "above_valence_band_eV": null, "below_conduction_band_eV": null}, {"charges": "+1/0", "above_valence_band_eV": null, "below_conduction_band_eV": null}, {"charges": "0/-1", "above_valence_band_eV": null, "below_conduction_band_eV": null}], "formation_energy_with_fermi_level_at_valence_band_top_eV": {"+3": null, "+2": null, "+1": null, "0": 4.39, "-1": 6.4}, "formation_energy_with_fermi_level_in_mid_gap_eV": null, "growth_for_these_energies": {"favours_the_defect": "most", "chemical_potentials_from_elements_at_0_K_eV": {"N": -1.03, "O": -1.76}, "in_equilibrium_with": ["N₂ gas at 1000 K and 1 bar", "solid Ba₃Bi₂O₆ (structure by analogy)", "solid BaLa₂O₄ from the Materials Project"]}, "unpaired_electrons": {"+3": null, "+2": null, "+1": null, "0": 1, "-1": 0}, "capture_of_a_carrier": {"charge_before": -1, "captures": "hole", "zero_phonon_line_eV": 2.01, "relaxation_energy_eV": 0.89, "mean_phonon_energy_meV": 41, "huang_rhys_factor": 21.8, "classical_barrier_to_nonradiative_capture_eV": 0.35, "emission_peak_if_radiative_eV": 1.12, "emission_width_at_300_K_eV": 0.55}}, "structure": {"cell": {"a": 10.715, "b": 6.205, "c": 6.27, "beta": 125.11}, "sites": [["Ba", "4i", 0.2475, 0, 0.739], ["La", "2a", 0, 0, 0], ["Bi", "2d", 0, 0.5, 0.5], ["O", "4i", 0.266, 0, 0.1887], ["O", "8j", 0.043, 0.2613, 0.3099]], "relaxed_in": "r²SCAN", "starting_structure": "a calculated one from the Materials Project"}, "ground_state": {"method": "r²SCAN", "program": "our DFT code", "energy_above_hull_meV_per_atom": 0, "magnetic_order": "none"}, "notes_on_the_results": {"notes": ["Charges from +3 to −1 were calculated, in a supercell of 60 atoms whose images lie 10.7 Å apart. There, at one mean-value k-point, away from Γ, VASP relaxed 16 defect structures with PBEsol, and then, with r²SCAN, the best at each charge that the defect held. A relaxation stops, often at its first step in the second functional, once it is predicted to gain under 4 meV more in the first or 8 meV in the second, and that gain is counted. One that runs out of steps may have up to 50 meV left. The size correction (after Kumagai and Oba) uses a static permittivity of 19 to 29 by axis. Of two sites it is on the one that is lowest at a charge of −1, by 0.09 eV in PBEsol. Its other charges were started only there, and on another site its levels may differ.", "Aligned by the mean electrostatic potential, HSE06's valence-band top lies 0.64 eV below r²SCAN's, and its conduction-band bottom 0.26 eV above r²SCAN's, whose gap is 2.59 eV with the supercell's settings. These values leave out spin–orbit coupling, which narrows the ground state's gap by 0.03 eV. Unless it is said below, a deep level stays put while those edges move, so its depth changes by that edge's shift.", "The formation energies and levels are from single points in our DFT code with r²SCAN, at the same k-point, on the structures that VASP relaxed: the perfect cell's and the defect's at charges of +3, +2, +1, 0 and −1. The elements' energies are our DFT code's too, as the chemical potentials are. The structures, the spins, the orbitals that decide which states count and the relaxation that follows a capture are VASP's. So are r²SCAN's own gap and band edges above, and the energy by which the perfect crystal traps a carrier, which therefore compares only roughly with the energies here.", "At a charge of −1, it has 1 Bi at 2.09 Å, 1 La at 2.30 Å and 2 Ba at 2.90 Å, where O had 1 Bi at 2.11 Å, 1 La at 2.36 Å and 2 Ba at 2.81 to 2.85 Å. At a charge of 0, with one unpaired electron and 78% of the atoms' spin on one N, it has 1 Bi at 2.14 Å, 1 La at 2.44 Å and 2 Ba at 2.87 to 2.91 Å, where O had 1 Bi at 2.11 Å, 1 La at 2.36 Å and 2 Ba at 2.81 to 2.85 Å. At a charge of +1, it has 1 O at 1.37 Å and 1 Bi at 2.21 Å, where O had 1 Bi at 2.11 Å, 1 La at 2.36 Å and 2 Ba at 2.81 to 2.85 Å (of which 2 Ba are now 3.99 to 4.12 Å away and 1 La is now 2.62 Å away), and lies 1.3 Å off the site, and one O atom has moved 0.9 Å off its site. At a charge of +2, with one unpaired electron and 52% of the atoms' spin on one N, it has 2 O at 1.35 Å, where O had 1 Bi at 2.11 Å, 1 La at 2.36 Å and 2 Ba at 2.81 to 2.85 Å (of which 2 Ba are now 3.57 to 4.46 Å away, 1 La is now 2.66 Å away and 1 Bi is now 2.63 Å away), and lies 1.3 Å off the site, and one O atom has moved 1.5 Å towards the defect's site. At a charge of +3, it has 1 O at 1.24 Å and 1 Bi at 2.24 Å, where O had 1 Bi at 2.11 Å, 1 La at 2.36 Å and 2 Ba at 2.81 to 2.85 Å (of which 2 Ba are now 3.77 to 4.32 Å away and 1 La is now 2.87 Å away), and lies 1.3 Å off the site, and 2 O atoms have moved 0.8 to 1.0 Å off their sites.", "At a charge of −1 the defect can capture a hole from the valence-band top, which frees 2.01 eV. The atoms then move, by 3.3 amu^½ Å in mass-weighted distance, and give 0.89 eV to phonons, so the emission peaks at 1.12 eV. Of that relaxation, 0.35 eV is the correction for the cell's size, mostly for the ions' polarisation beyond it. The motion and its forces are only those within the cell. By the forces that set off that motion, the phonons' mean energy is 41 meV, and so the Huang–Rhys factor is 22. That makes the band 0.45 eV wide at half its height in the cold, and 0.55 eV at 300 K. The two states' parabolas cross 0.35 eV up, which is the classical barrier to capture without light. Any error in HSE06's gap passes into these energies. Stiff modes rule the phonons' mean energy, so the Huang–Rhys factor is a lower bound. The hole is taken from its band's edge, though by this method it first traps itself in this crystal, by 0.56 eV, which would lower the zero-phonon line by as much. In our tests in GaN, this method's emission peaks were 0.15 to 0.9 eV too low.", "At a charge of +3 at least one starting structure didn't settle, or rearranged the whole cell, and is left out.", "The charges +1 and 0 came out stable by no more than this method's error, so they may not all be stable. Only the nearest neighbours are listed, so longer bonds may be left out. In such a compound of Bi, HSE06's gap may be too wide as well as too narrow, and the levels' depths err with it. The edges' error also passes into the formation energies of charged states, and of those with a shallow or localised carrier.", "With two or more holes, this defect may have a lower structure than the search found, since the atoms around it can then bond or move in more ways than were tried. So the values that this is likeliest to change aren't given, and the others are for the structures that were found."]}, "run_times": {"this_property": ["Our DFT code, r²SCAN single point, 7 runs: from 8 s (10 atoms, 60 k-points) to 56 s (60 atoms, 1 k-point, spin-polarised) on 4 vCPUs, summing to 3.2 min.", "Our DFT code, HSE06 single point with band energies (10 atoms, 60 k-points, bands at 6 k-points): 86 s on 16 vCPUs (AMD EPYC).", "Our DFT code, r²SCAN single point with band energies (10 atoms, 5×5×5 k-mesh, bands at 4 k-points): 12 s on 4 vCPUs (AMD EPYC).", "Our DFT code, r²SCAN DFPT Γ-point phonons, permittivity and Born charges with their ground state (10 atoms, 96 k-points, further k-points of its own for the field's response): 30 s on 16 vCPUs (AMD EPYC).", "pydefect, finite-size charge corrections, 18 runs: 2 to 4 s each on 4 vCPUs, summing to 44 s.", "Its runs, timed or not, include those on the perfect crystal, and any on an element, but not those behind its hull of competing phases."]}}